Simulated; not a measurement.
{"formula": "SrAgCl4", "space_group": "Pmmn", "property": "plasma frequency and Fermi velocity", "method": {"name": "r²SCAN+rVV10", "program": "The DFT code and BoltzTraP2 26.3.1", "known_error": "In our tests on 28 metals, its plasma frequencies missed the measured ones by 13% in the median and were mostly too high, most of all in the magnets Fe and FeSn, at 1.7 and 2.6 times the measured."}, "notes": ["BoltzTraP2 interpolated the bands from 300 irreducible k-points. The sums over the Fermi surface are at 300 K, without spin–orbit coupling. The plasma frequency is Drude's, unscreened. All electrons are taken to have one mean free path λ, which isn't calculated. Correlations that make electrons heavier are left out."], "caution": "Some of these results are doubtful; see the notes after them.", "values": {"plasma_frequency_eV": 2.29, "rms_fermi_velocity_1e5_m_per_s": 6.62, "resistivity_times_mean_free_path_1e-16_ohm_m2": 61.8, "lowest_plasma_frequency_eV": 0.22, "highest_plasma_frequency_eV": 3.96, "resistivity_times_mean_free_path_along_best_axis_1e-16_ohm_m2": 20.8, "resistivity_times_mean_free_path_along_worst_axis_1e-16_ohm_m2": null}, "structure": {"origin_choice": 2, "cell": {"a": 4.806, "b": 8.638, "c": 7.419}, "sites": [["Ag", "2a", 0.25, 0.25, 0.0621], ["Sr", "2b", 0.25, 0.75, 0.5108], ["Cl", "2a", 0.25, 0.25, 0.7395], ["Cl", "2b", 0.25, 0.75, 0.9306], ["Cl", "4e", 0.25, 0.0587, 0.3355]], "relaxed_in": "r²SCAN+rVV10", "starting_structure": "a calculated one from the Alexandria database"}, "ground_state": {"method": "r²SCAN+rVV10", "program": "dft", "energy_above_hull_meV_per_atom": 46, "magnetic_order": "none"}, "notes_on_the_results": {"notes": ["The plasma frequency is 3.96 eV along a, 0.25 along c and 0.22 along b, with a root mean square of 2.29. On their own k-mesh, these sums have 0.12 states per eV and atom at the Fermi level.", "The resistivity times λ is 20.8 × 10⁻¹⁶ Ω m² along a, 5000 along c and 6600 along b, with a harmonic mean of 61.8. A product of over 999 isn't given as a value, since it is only rough, and the k-mesh's noise can make it far too low.", "Its free electrons move almost only along one direction. Such a metal often opens a gap by a Peierls distortion, which needs a larger cell or less symmetry than the relaxation allows.", "The remaining notes are on the crystal's structure and ground state.", "By the formula's charges, there are holes on its Ag or its anions, which r²SCAN+rVV10 may spread too far. So the real crystal may have moments or a gap, as most other salts with such holes do in our calculations."]}, "run_times": {"this_property": ["r²SCAN+rVV10 single point with band energies, 5 runs (12 atoms, 144 k-points): from 8 s (bands at 54 k-points) to 37 s (bands at 320 k-points) on 16 vCPUs, summing to 1.8 min.", "BoltzTraP2, band interpolation and Boltzmann transport, 3 runs (12 atoms, 4 bands): from 2 s (300 irreducible k-points) to 3 s (128 irreducible k-points) on 4 vCPUs (AMD EPYC), summing to 8 s.", "Together these used 29 vCPU-minutes."]}}